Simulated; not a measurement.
{"formula": "NaCl·2H2O", "space_group": "P2_1/c", "property": "spin–orbit splittings at the band edges", "method": {"name": "r²SCAN with spin–orbit coupling", "program": "dft", "known_error": "In our tests on 11 semiconductors with no atom heavier than tellurium, r²SCAN's split-off energies were typically 5% under the measured ones (in Carrier and Wei, arXiv:cond-mat/0403409), while its gaps are usually too narrow, and its spin splittings have had only one test against measurement (Sakano et al., arXiv:1205.3005)."}, "notes": ["The bands, and so the gap, were made self-consistent with spin–orbit coupling, with no atom moved.", "The crystal has an inversion, which with time reversal keeps every level twofold, so no band's spins are split.", "Coordinates of k are in the reciprocal axes of the conventional cell.", "The remaining notes are on the crystal's structure and ground state.", "The gap in r²SCAN+rVV10 is typically 20 to 30% too narrow, by our tests."], "structure": {"cell": {"a": 6.281, "b": 10.021, "c": 6.423, "beta": 115.24}, "sites": [["Na", "4e", 0.0183, 0.1692, 0.4535], ["O", "4e", 0.2156, 0.6785, 0.8296], ["O", "4e", 0.2319, 0.0101, 0.7345], ["H", "4e", 0.2248, 0.5874, 0.7798], ["H", "4e", 0.2527, 0.0418, 0.8856], ["H", "4e", 0.3744, 0.6955, 0.9451], ["H", "4e", 0.386, 0.5212, 0.2536], ["Cl", "4e", 0.2904, 0.122, 0.2159]], "relaxed_in": "r²SCAN+rVV10", "starting_structure": "a measured one from the Crystallography Open Database"}, "values": {"r²SCAN_gap_without_the_coupling_eV": 5.78, "r²SCAN_gap_with_the_coupling_eV": 5.77, "valence_top_at": "near k = (0.33, 0, −0.25)", "conduction_bottom_at": "Γ", "valence_spin_splitting_meV": 0, "valence_spin_splitting_coefficient_α_eV_Å": 0, "conduction_spin_splitting_meV": 0, "conduction_spin_splitting_coefficient_α_eV_Å": 0}, "ground_state": {"method": "r²SCAN+rVV10", "program": "dft", "energy_above_hull_meV_per_atom": 6, "magnetic_order": "none"}, "notes_on_the_results": {"notes": ["Without the coupling, neither edge is a threefold level that lies clear of the other bands, so no split-off energy is given."]}, "run_times": {"this_property": ["r²SCAN single point (32 atoms, 32 k-points): 15 s on 4 vCPUs (AMD EPYC).", "r²SCAN single point (32 atoms, 108 k-points): 8 s on 16 vCPUs (AMD EPYC).", "r²SCAN single point with band energies, 3 runs (32 atoms, 32 k-points): from 6 s (bands at 10 k-points) to 17 s (bands at 87 k-points) on 16 vCPUs (AMD EPYC), summing to 31 s.", "r²SCAN+SOC single point with band energies (32 atoms, 32 k-points, with a search for the band edges over many further k-points): 13 s on 16 vCPUs (AMD EPYC).", "Together these used 15 vCPU-minutes."]}}